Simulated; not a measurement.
{"formula": "Al2MoF9", "space_group": "P-3m1", "property": "magnetic ground state among collinear orders", "method": {"name": "r²SCAN+U (U = 2.7 eV on Mo)", "program": "dft", "known_error": "On oxides and halides with a U in our tests, it told rightly whether a magnet has a net moment or is an antiferromagnet in 158 of 184, missed measured ordered moments by 0.3 μB on average, and gave an order to 10 of 11 that really have none. Its competing phases and elements may have used one too. Put on one zero, their energies agreed within 0.13 meV per atom in nine of ten, but about one magnetic run in fifty ended in another state."}, "notes": ["The moments are spins alone, and a site's is that within a sphere whose radius is about 0.4 of its atom's shortest bond. That holds only a third to three quarters of a 4d or 5d ion's spin.", "The gap in r²SCAN+U may be too narrow, but a U on Mo or W can also open a gap in a crystal that is really a metal.", "The nearest spins form triangles, whose three spins can't all be opposed. So a non-collinear order, which this search leaves out, may be lower."], "caution": "Some of these results are doubtful; see the notes after them.", "values": {"magnetic_order": "antiferromagnetic", "kind_of_order_is_decided_in_this_method": true, "net_moment_μB_per_formula_unit": 0.0, "site_moments_μB": {"Mo": [1.75, -1.75]}, "list_of_orders": [{"order": "the ground state's order (spins opposed in 2/3 of the Mo–Mo pairs at 5.27 Å and none at 6.67 Å)", "energy_meV_per_magnetic_atom": -0.8}, {"order": "spins opposed in 2/3 of the Mo–Mo pairs at 5.27 Å and all at 6.67 Å", "energy_meV_per_magnetic_atom": -0.8}, {"order": "parallel spins", "energy_meV_per_magnetic_atom": 0}, {"order": "spins opposed in none of the Mo–Mo pairs at 5.27 Å and all at 6.67 Å", "energy_meV_per_magnetic_atom": 0.0}]}, "structure": {"cell": {"a": 5.275, "c": 6.665}, "sites": [["Al", "2d", "1/3", "2/3", 0.3507], ["Mo", "1a", 0, 0, 0], ["F", "3f", 0.5, 0, 0.5], ["F", "6i", 0.1753, 0.8247, 0.1913]], "relaxed_in": "r²SCAN+U (U = 2.7 eV on Mo)", "starting_structure": "a calculated one, made by putting other elements into a structure from the Materials Project or the Crystallography Open Database and relaxing it with the learned potential PET-OMat"}, "ground_state": {"method": "r²SCAN+U", "program": "dft", "energy_above_hull_meV_per_atom": 32}, "notes_on_the_results": {"notes": ["By their coarse meshes of k-points, the list's energies can be several meV off.", "The lowest orders that were compared lie within 1 meV per magnetic atom of each other, so in this method the crystal would order only below about 10 K, if at all, unless other pairs of spins couple more strongly.", "Spins are opposed in 2/3 of the Mo–Mo pairs at 5.27 Å and in none at 6.67 Å. The spins form alternating (100) layers, 4.6 Å apart.", "This is the lowest state found from five collinear starts. The list's distances and energies, per Mo, are from rougher runs with fewer k-points, on the structure relaxed from parallel spins. With the full k-points, and relaxed only where that promised a gain, this state lies 0.8 meV per Mo below parallel spins. Relaxing this order promised next to no gain, so its structure is the one to which the parallel start relaxed. The list leaves out the state without moments, which lies at +3225."]}}